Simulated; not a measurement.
{"formula": "Y2Co2Al", "space_group": "Cmmm", "property": "Bader charges", "method": {"name": "r²SCAN, with Bader's analysis of the density", "program": "our DFT code", "known_error": "In our tests on over 100 crystals, our DFT code's and VASP's mean charges of an element differed by 0.01 e in the median, and by about 0.3 e at most, in perchlorates, where our DFT code's match a calculation with all the electrons."}, "notes": ["A Bader charge is not an oxidation state: in a salt it's usually smaller, and in an alloy it also counts how the atoms share the space.", "Our own script averages the atoms' charges, and gives any maximum of the density on a bond between two like atoms of a non-metal or metalloid to those atoms.", "Electrons between the atoms, as in an electride, count as an atom's unless the density has a maximum there.", "The remaining notes are on the crystal's structure and ground state.", "r²SCAN puts the magnetic metals Cr, Fe and Co too low in energy beside many of their compounds, so one that has been made can seem unstable, most of all where that element is among its competing phases.", "r²SCAN can give a metal moments that are too large, or that the real one lacks, and can choose the wrong order."], "caution": "The crystal's structure or ground state is in some doubt; see the notes after the results.", "structure": {"cell": {"a": 3.757, "b": 13.361, "c": 3.965}, "sites": [["Y", "4i", 0, 0.1313, 0], ["Co", "4j", 0, 0.2944, 0.5], ["Al", "2c", 0.5, 0, 0.5]], "relaxed_in": "r²SCAN", "starting_structure": "a calculated one from the Alexandria database"}, "values": {"mean_charges_e": {"Y": 1.55, "Co": -1.13, "Al": -0.83}, "mean_basin_volumes_Å3": {"Y": 16.3, "Co": 19.7, "Al": 27.5}}, "ground_state": {"method": "r²SCAN", "program": "our DFT code", "energy_above_hull_meV_per_atom": 34, "magnetic_order": "antiferromagnetic"}, "notes_on_the_results": {"notes": ["The remaining notes are on the crystal's structure and ground state.", "Another structure of this formula, one built by analogy with a form of Tb₂Co₂Al, in space group Immm, lies 26 meV per atom below the crystal."]}, "run_times": {"this_property": ["Our DFT code, r²SCAN single point with Bader charges (10 atoms, 540 k-points, spin-polarised): 40 s on 16 vCPUs (Intel Xeon)."]}}